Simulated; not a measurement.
{"material": "P4/mmm CoPt(101) on Fd-3m YRh₂(111)", "family": "joints between two conductors", "design": {"substrate": "YRh2", "film": "CoPt", "fit": 1}, "method": "One abrupt interface between two stoichiometric slabs in vacuum, at 0 K, with the film strained to the substrate. Indices are on the axes of each space group's standard setting. Each crystal was relaxed beforehand in r²SCAN+rVV10 in VASP. The learned potential PET-MAD ranked its faces and endings, and with D3 chose the arrangement, and but for magnetic metals and some other magnets set the film's thinning and inner displacements and each slab's far face, which DFT holds as they are. r²SCAN+rVV10 in our DFT code (PAW, 480 eV, dipole correction) relaxed up to 6 Å on each side of the interface, and the same atoms of each slab alone, for up to three pairs of endings. The values are those of the pair with the highest work of separation less the cost of its two cuts, which is the potential's less what the bare slabs gain in DFT.", "check_against_measurements": {"summary": "The works were compared with published values for 30 pairs. The 6 pairs of solid elements, whose values rest on estimated surface energies, were 0.27 J/m² off (root mean square), but the 24 of a metal on a carbide, nitride or boride, mostly measured as liquid drops and then raised by 28% (the median by which the solid metals' calculated surface energies exceed their liquids' measured surface tensions), were 1.3 J/m² too high on average, and their differences hardly beat predicting none (1.15 against 1.26 J/m²). The work functions of 41 faces, nearly all of elements, were 0.31 eV off, and 0.11 eV too low on average. Works between other compounds, and the distance, are unchecked. About a fifth of the library was added after this comparison: most of its magnets, ordered alloys and semimetals, every crystal of over 24 atoms, and those with Pr, Nd or a noble gas.", "properties": {"work of separation": {"bar": "missed, with an error in a change of 1.18 J/m², against a bar of 0.45 and 1.44 for predicting no change", "least_change_taken_as_resolved": "1.45 J/m²"}, "contact potential": {"bar": "missed, with an error in a change of 0.41 eV, against a bar of 0.30 and 0.82 for predicting no change", "least_change_taken_as_resolved": "0.45 eV"}}}, "warnings": ["Nothing tests how far the two crystals would react in time, or whether this interface could be grown. Other faces, endings or oxygen contents can give very different values."], "substrate": {"formula": "YRh2", "space_group": "Fd-3m", "lattice_lengths_A": [7.482, 7.482, 7.482], "face": "(111)", "cells_in_the_ending": 1, "outer_planes_before_relaxing": "Y, Rh at 0.5 Å, Y at 1.1 Å, Rh₃ at 2.7 Å", "on_the_relaxed_bare_face": "each element's outermost atom lies at a depth of 0.0 Å for Y and 0.5 Å for Rh", "bare_work_function_eV": 3.65}, "film": {"formula": "CoPt", "space_group": "P4/mmm", "lattice_lengths_A": [2.672, 2.672, 3.711], "face": "(101)", "cells_in_the_ending": 1, "outer_planes_before_relaxing": "CoPt, CoPt at 2.2 Å", "on_the_relaxed_bare_face": "each element's outermost atom lies at a depth of 0.0 Å for Pt and 0.1 Å for Co", "note": "The lattice lengths are the unstrained crystal's, and the bare levels the strained film's.", "bare_work_function_eV": 5.14}, "fit": "2 cells of CoPt(101) on 1 of YRh₂(111), with [1-1-1] along [10-1], in 24.2 Å² and 42 atoms; the film is strained by +0.2% and −1.0% in the plane and +0.4% along its normal", "values": {"work_of_separation_J_per_m2": 3.74, "shortest_distance_across_A": 2.74, "contact_potential_eV": 1.49}, "standard_errors": {}, "definitions": {"work_of_separation_J_per_m2": "The energy to part the interface into two relaxed slabs, with the film still strained.", "shortest_distance_across_A": "The shortest distance between an atom of the substrate and one of the film.", "contact_potential_eV": "The film's work function less the substrate's, on the bare faces that join."}, "search": ["the learned potential PET-MAD, with D3's dispersion, relaxed 48 placings of 3 pairs of endings, and has a work of separation of 4.28 J/m² for this one", "YRh₂ ends, before relaxing and in one cell of its face, in Y, Rh at 0.5 Å, Y at 1.1 Å, Rh₃ at 2.7 Å", "CoPt ends, before relaxing and in one cell of its face, in CoPt, CoPt at 2.2 Å", "CoPt's (101) is (111) on the fcc-like axes that are often used for it", "the potential has no spin, and was given Ni in place of Co", "in the search, ferromagnetic CoPt kept its bulk's structure throughout"], "other_endings": ["in the same DFT with YRh₂ ending in Rh, Y at 0.5 Å, Rh₃ at 2.2 Å, which ranks 0.20 J/m² behind: contact potential +1.76 eV and work of separation 3.47 J/m², with a bare work function of 3.38 eV for YRh₂ and Co–Rh nearest across (its joined cell's furthest atom, of Rh, moved 0.24 Å)"], "bonding": "shortest distance across 2.74 Å (Co–Rh, the film's atom first); contacts within 1.17 times their covalent radii and 0.7 Å of both atoms' shortest: Co–Rh 8.3 per nm² at 2.74–2.75 Å, Co–Y 8.3 per nm² at 2.75 Å, Pt–Y 8.3 per nm² at 2.75–2.83 Å, Pt–Rh 4.1 per nm² at 2.75 Å", "structure": {"cell_A": [[5.29, 0.0, 0.0], [-2.645, 4.582, 0.0], [0.0, 0.0, 38.4]], "symbols": "Rh Rh Rh Y Rh Y Rh Rh Rh Y Rh Y Rh Rh Rh Y Rh Y Co Pt Co Pt Co Pt Co Pt Co Pt Co Pt Co Pt Co Pt Co Pt Co Pt Co Pt Co Pt", "substrate_atoms": 18, "positions_from_the_learned_potential_A": [[3.98, 0.75, 7.25], [1.31, 0.76, 7.26], [2.64, 3.06, 7.25], [-0.0, 3.05, 8.42], [2.65, 1.52, 9.33], [2.64, 4.58, 9.77], [1.31, 2.3, 11.42], [-1.3, 2.3, 11.42], [0.0, 4.56, 11.42], [0.0, 0.0, 13.06], [0.01, 3.06, 13.62], [2.64, 1.52, 14.1], [-1.37, 3.82, 15.73], [1.33, 3.83, 15.77], [-0.02, 1.49, 15.73], [2.59, 1.5, 17.35], [0.01, 0.01, 18.03], [-0.08, 3.01, 18.1], [1.19, 2.2, 31.15], [3.84, 2.2, 31.15], [2.55, 2.98, 28.97], [1.22, 0.69, 28.97], [-1.39, 3.77, 26.79], [2.58, 1.48, 26.79], [1.29, 2.26, 24.61], [3.93, 2.26, 24.61], [2.64, 3.04, 22.44], [1.32, 0.75, 22.44], [0.03, 1.53, 20.26], [2.67, 1.53, 20.26], [-0.13, 4.49, 31.15], [2.51, 4.49, 31.15], [3.87, 0.69, 28.97], [-0.1, 2.98, 28.97], [-0.07, 1.48, 26.79], [1.25, 3.77, 26.79], [-0.04, 4.55, 24.61], [2.61, 4.55, 24.61], [3.96, 0.75, 22.44], [-0.0, 3.04, 22.44], [-1.29, 3.82, 20.26], [1.35, 3.82, 20.26]], "relaxed_positions_A": [[3.98, 0.75, 7.25], [1.31, 0.76, 7.26], [2.64, 3.06, 7.25], [-0.0, 3.05, 8.42], [2.65, 1.52, 9.33], [2.64, 4.58, 9.77], [1.31, 2.3, 11.42], [-1.3, 2.3, 11.42], [0.0, 4.56, 11.42], [0.0, 0.0, 13.06], [0.01, 3.05, 13.6], [2.65, 1.52, 14.04], [-1.36, 3.82, 15.72], [1.32, 3.82, 15.75], [-0.02, 1.49, 15.71], [2.61, 1.51, 17.25], [0.02, 0.01, 18.03], [-0.06, 3.02, 18.14], [1.25, 2.23, 31.17], [3.89, 2.23, 31.17], [2.6, 3.01, 28.99], [1.28, 0.72, 28.99], [-1.33, 3.79, 26.82], [2.64, 1.5, 26.82], [1.27, 2.26, 24.66], [3.93, 2.25, 24.63], [2.62, 3.01, 22.47], [1.34, 0.76, 22.5], [0.01, 1.42, 20.38], [2.69, 1.55, 20.08], [-0.07, 4.52, 31.17], [2.57, 4.52, 31.17], [3.93, 0.72, 28.99], [-0.04, 3.01, 28.99], [-0.01, 1.5, 26.82], [1.31, 3.79, 26.82], [-0.03, 4.52, 24.67], [2.62, 4.55, 24.64], [3.93, 0.75, 22.48], [-0.03, 3.02, 22.46], [-1.4, 3.87, 20.38], [1.38, 3.84, 20.34]], "largest_force_eV_per_A": 0.064}, "run_times": ["structure search with the learned potential PET-MAD and D3 (42 atoms): 108 s on 16 vCPUs (Intel Xeon).", "r²SCAN+rVV10 relaxation of a slab in our DFT code, 4 runs (18 to 42 atoms): 29 to 1,428 s each on 16 vCPUs (AMD EPYC, Intel Xeon).", "r²SCAN+rVV10 single point of a slab in our DFT code, 4 runs (18 to 42 atoms): 18 to 1,660 s each on 16 vCPUs (AMD EPYC, Intel Xeon).", "r²SCAN+rVV10 relaxation of a slab in our DFT code (18 atoms): 66 s on 16 vCPUs (AMD EPYC).", "r²SCAN+rVV10 single point of a slab in our DFT code (18 atoms): 79 s on 16 vCPUs (Intel Xeon)."]}